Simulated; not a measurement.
{"formula": "Bi4ZnO9", "space_group": "P2/c", "property": "orbital make-up of the electronic states", "method": {"name": "r²SCAN, with Löwdin's projections of the states", "program": "our DFT code", "known_error": "In our tests on 61 crystals, our DFT code and VASP agreed within 0.05 eV on a centre and 1 point on a share nine times in ten, but another choice of orbitals often changes a share by 10 to 60% of itself, and typically moves a centre by 0.1 eV, or by 0.3 for an early metal's d and 0.7 for a metal's p."}, "notes": ["Our DFT code projects the states on free atoms' orbitals, made orthogonal by Löwdin's method, and our own script averages over energy, so counts and shares are approximate.", "A shell's centre is the mean energy of the middle 80% of its filled states, over all its element's atoms, and its marks are the means around their 10% and 90% points. Its count includes its share of the bonds, so a formally empty shell has one too.", "What a shell has below the lowest energy that is counted, as in the 2s bands of N, O and F, is left out, so its count can be short.", "In our tests against measurement (in arXiv:1505.05245 and arXiv:2007.11150), r²SCAN put the d states of Zn and Cd 1.6 to 3.2 eV too high.", "Energies are from the valence-band top, and states are counted down to −12 eV, or −17 for Bi 6s and Zn 3d. A shell may have gaps between its marks, so its centre is a mean and needn't be a level. Weight in a distant band can pull a mark far out, and the centre too.", "The shares of the highest filled and the lowest empty state are means over any states that are degenerate with them. Those within 0.3 eV can differ, since a flatter band nearby can outweigh that state.", "The rest of the states lies in shells that aren't named, such as most elements' outer s, or in no orbital, as between the atoms. Most metals' empty p shells aren't projected on, so their neighbours' counts and shares take in part of that weight.", "These states are calculated without spin–orbit coupling, which would split Bi 6p.", "The remaining notes are on the crystal's structure and ground state.", "The gap of an oxide of Zn, Cd, In or tetravalent Sn in r²SCAN is often half the real one."], "caution": "The crystal's structure or ground state is in some doubt; see the notes after the results.", "structure": {"cell": {"a": 8.088, "b": 5.689, "c": 11.117, "beta": 127.99}, "sites": [["Bi", "4g", 0.205, 0.1853, 0.0628], ["Bi", "4g", 0.3697, 0.2836, 0.8487], ["Zn", "2e", 0, 0.21, 0.25], ["O", "2f", 0.5, 0.0514, 0.25], ["O", "4g", 0.1211, 0.1455, 0.6118], ["O", "4g", 0.1686, 0.3783, 0.2039], ["O", "4g", 0.2404, 0.0011, 0.4133], ["O", "4g", 0.3099, 0.4538, 0.9993]], "relaxed_in": "r²SCAN", "starting_structure": "a calculated one from the Materials Project"}, "values": {"filled_shells": {"Bi 6s": {"electrons_per_atom": 1.4, "centre_eV": -8.55, "lower_mark_eV": -10.2, "upper_mark_eV": -1.9}, "Bi 6p": {"electrons_per_atom": 1.2, "centre_eV": -3.82, "lower_mark_eV": -5.3, "upper_mark_eV": -1.9}, "Zn 3d": {"electrons_per_atom": 9.9, "centre_eV": -4.4, "lower_mark_eV": -5.2, "upper_mark_eV": -2.3}, "O 2p": {"electrons_per_atom": 5.0, "centre_eV": -2.38, "lower_mark_eV": -5.7, "upper_mark_eV": -0.7}}, "shares_within_0.3_eV_of_the_valence_band_top_percent": {"O 2p": 78, "Bi 6s": 15, "Bi 6p": 3, "Zn 3d": 2, "the rest": 2}, "shares_within_0.3_eV_of_the_conduction_band_bottom_percent": {"O 2p": 55, "Bi 6s": 28, "Bi 6p": 9, "Zn 3d": 1, "the rest": 8}, "shares_of_the_highest_filled_state_percent": {"O 2p": 77, "Bi 6s": 17, "Bi 6p": 3, "Zn 3d": 1, "the rest": 2}, "shares_of_the_lowest_empty_state_percent": {"O 2p": 58, "Bi 6s": 27, "Bi 6p": 6, "Zn 3d": 1, "the rest": 8}}, "ground_state": {"method": "r²SCAN", "program": "our DFT code", "energy_above_hull_meV_per_atom": 64, "magnetic_order": "none"}, "notes_on_the_results": {"notes": ["The remaining notes are on the crystal's structure and ground state.", "The crystal's relaxation moved far from the starting structure."]}, "run_times": {"this_property": ["Our DFT code, r²SCAN single point with density of states (28 atoms, 45 k-points, 490-point k-mesh for the density of states): 64 s on 16 vCPUs (AMD EPYC)."]}}